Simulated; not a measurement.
{"formula": "MnPd5Al", "space_group": "P4/mmm", "property": "electric field gradients and quadrupole couplings", "method": {"name": "r²SCAN", "program": "our DFT code", "known_error": "In our tests on 74 crystals, none a known magnet or with a U, 83 quadrupole couplings lay typically 10% from the measured ones, but small ones can be far off, and in four salts with nearly degenerate d orbitals Fe's Mössbauer splittings were mostly 1.6 to 3 times too large."}, "notes": ["The gradients are for atoms at rest. Vzz is the tensor's principal value of largest size. A coupling is the size of eQVzz/h, for the isotope's tabulated quadrupole moment Q (Stone, IAEA, INDC(NDS)-0833, 2021). A site's number counts its element's sites in the structure's order.", "The gradients are those of the magnetic state, whose order, uneven filling of the orbitals or slight distortion can give a site a gradient or an asymmetry that the structure's symmetry forbids. Where it makes a site's atoms differ, the largest is given. An NQR line leaves out the hyperfine field of that order, which would split it.", "The remaining notes are on the crystal's structure and ground state.", "r²SCAN can give a metal moments that are too large, or that the real one lacks, and can choose the wrong order."], "caution": "Some of these results are doubtful; see the notes after them.", "values": {"sites": {"Mn": {"Vzz_1e21_V_per_m2": -0.28, "asymmetry": 0.0, "isotope": "55Mn", "quadrupole_coupling_size_MHz": 2.2, "highest_NQR_line_MHz": 0.659}, "Pd1": {"Vzz_1e21_V_per_m2": -5.63, "asymmetry": 0.0, "isotope": "105Pd", "quadrupole_coupling_size_MHz": 89.8, "highest_NQR_line_MHz": 27.0}, "Pd2": {"Vzz_1e21_V_per_m2": -3.14, "asymmetry": 0.63, "isotope": "105Pd", "quadrupole_coupling_size_MHz": 50.1, "highest_NQR_line_MHz": 14.1}, "Al": {"Vzz_1e21_V_per_m2": -0.45, "asymmetry": 0.0, "Vzz_axis": "along c", "isotope": "27Al", "quadrupole_coupling_size_MHz": 1.58, "highest_NQR_line_MHz": 0.475}}}, "structure": {"cell": {"a": 3.99, "c": 6.785}, "sites": [["Mn", "1a", 0, 0, 0], ["Pd", "1c", 0.5, 0.5, 0], ["Pd", "4i", 0, 0.5, 0.2819], ["Al", "1d", 0.5, 0.5, 0.5]], "relaxed_in": "r²SCAN", "starting_structure": "a calculated one from the Alexandria database"}, "ground_state": {"method": "r²SCAN", "program": "our DFT code", "energy_above_hull_meV_per_atom": 88, "magnetic_order": "antiferromagnetic"}, "notes_on_the_results": {"notes": ["By Löwdin's projections, Al's p orbital along the axis of Vzz holds 0.76 electrons, and the two across it 0.68 each on average. These counts move charge from anions to cations, so they compare only between sites with like neighbours, and to about 0.03 electron. In our tests an imbalance of under 0.2 electron followed the gradient poorly.", "The gradient at Pd1 and Pd2 is what is left of large parts that cancel. In our repeats of gradients over 0.3 × 10²¹ V/m² that passed our other checks, our DFT code's and VASP's sizes differed by over a quarter at 3 of 36 sites of Pd and 12 of 55 of Pt.", "At Mn, Pd1 and Pd2, a coarser mesh of k-points may change the gradient by up to a quarter, or by 0.04 × 10²¹ V/m² where it is small."]}, "run_times": {"this_property": ["Our DFT code, r²SCAN single point with electric field gradients, 2 runs (14 atoms, spin-polarised): 21 s (400 k-points) and 39 s (864 k-points) on 16 vCPUs (Intel Xeon).", "Our DFT code, r²SCAN single point (14 atoms, 400 k-points, spin-polarised): 19 s on 16 vCPUs (AMD EPYC).", "Together these used 21 vCPU-minutes."]}}